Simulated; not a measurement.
{"formula": "Rb2Cu2TiS4", "space_group": "P4_2/mcm", "property": "point defect", "of": {"defect": "Rb vacancy"}, "method": {"name": "DD-RSH-CAM supercell at one k-point, with the atoms held where r²SCAN left them after a search in PBEsol, and corrected for its size", "program": "VASP 6.6.1, with our DFT code for the band gap and the permittivities, and pydefect 0.10.1 for the correction"}, "notes": ["Charges from +1 to −1 were calculated, in a supercell of 72 atoms whose images lie 11.2 Å apart. There, at one mean-value k-point, away from Γ, VASP relaxed five defect structures with PBEsol, and then, with r²SCAN, the best at each charge that the defect held. A relaxation stops, often at its first step in the second functional, once it is predicted to gain under 4 meV more in the first or 8 meV in the second, and that gain is counted. One that runs out of steps may have up to 50 meV left. The size correction (after Kumagai and Oba) uses a static permittivity of 7.1 to 8.1 by axis.", "The remaining notes are on the crystal's structure and ground state.", "r²SCAN puts Cu's and Ag's filled d levels too high, so such a compound's gap is typically 0.6 to 1.1 eV too narrow, and can close."], "caution": "Some of these results are doubtful; see the notes after them.", "structure": {"cell": {"a": 5.591, "c": 13.294}, "sites": [["Rb", "4i", 0.2611, 0.2611, 0], ["Cu", "4e", 0, 0.5, 0.25], ["Ti", "2b", 0, 0, 0.25], ["S", "8o", 0.2387, 0.2387, 0.3454]], "relaxed_in": "r²SCAN", "starting_structure": "a measured one from the Crystallography Open Database"}, "values": {"stable_charges": null, "transition_levels": null}, "ground_state": {"method": "r²SCAN", "program": "our DFT code", "energy_above_hull_meV_per_atom": 0, "magnetic_order": "none"}, "notes_on_the_results": {"notes": ["VASP then ran DD-RSH-CAM on two of the defect's structures and on the perfect cell, with the atoms held. Those are the states that were stable in r²SCAN or might become so, and the hybrid hasn't tested any other charge. The valence-band top is the perfect cell's highest level, moved by r²SCAN's step from its k-point to the true top, and the gap of 3.6 eV is DD-RSH-CAM's by our DFT code. DD-RSH-CAM's share of exact exchange falls from 100% at short range to 20% at long range, which is the inverse of the crystal's electronic permittivity, and is half way between at 0.4 Å. Where a band edge is made of d levels whose shell isn't full, DD-RSH-CAM's gap can be far too wide: by 1 to 3 eV in the monoxides from MnO to NiO (Liu et al., 2020, J. Phys.: Condens. Matter 32, 015502). In our tests it is 0.7 eV too wide in TiO₂, whose shell is empty, and in LiCoO₂, whose cobalt has no moment, it is 6.5 eV where HSE06 gives 4.2. In our tests DD-RSH-CAM gives Cu₂O its measured gap, but makes those of CuCl, CuBr and CuI 0.5 to 0.8 eV too wide.", "Its levels in DD-RSH-CAM aren't settled, since at a charge of 0 a carrier has a wide orbital, which in so small a cell gains up to 0.3 eV too much by exchange with itself.", "Counting from the valence-band top, the study from r²SCAN's energies, in HSE06's gap of 2.6 eV, has (0/−1) not settled.", "These further numbers aren't settled. By DD-RSH-CAM's own states, at 0 and −1, (0/−1) lies 0.37 eV above the valence-band top. The energy of a hole in a wide orbital depends on the cell. At its one k-point, the perfect crystal's highest filled level lies 0.12 eV below the valence-band top, and the hole gains up to 0.30 eV by exchange with itself."], "on_the_method": {"known_error": "This sort of defect wasn't checked systematically, but donors' levels deeper than 0.1 eV were 0.4 eV from measured ones on average, and anion vacancies' 0.2 eV."}}, "run_times": {"this_property": ["Our DFT code, r²SCAN DFPT permittivity and Born charges with their ground state (18 atoms, 32 k-points, further k-points of its own for the field's response): 22 s on 16 vCPUs (AMD EPYC).", "Our DFT code, RPA@r²SCAN dielectric matrix at one q-point with its ground state (18 atoms, 2 k-points, 1,734 empty bands, 150 eV screening cutoff): 63 s on 16 vCPUs (AMD EPYC).", "Our DFT code, DD-RSH-CAM single point (18 atoms, 32 k-points): 67 s on 16 vCPUs (AMD EPYC).", "Our DFT code, DD-RSH-CAM's screened stand-in single point with band energies (18 atoms, 32 k-points, bands at 1 k-point): 68 s on 16 vCPUs (AMD EPYC).", "Our DFT code, r²SCAN single point (18 atoms, 32 k-points): 9 s on 4 vCPUs (AMD EPYC).", "Our DFT code, HSE06 single point with band energies (18 atoms, 32 k-points, bands at 1 k-point): 68 s on 16 vCPUs (Intel Xeon).", "Our DFT code, r²SCAN single point with band energies (18 atoms, 64 k-points, bands at 4 k-points): 28 s on 4 vCPUs (Intel Xeon).", "Our DFT code, r²SCAN DFPT Γ-point phonons, permittivity and Born charges with their ground state (18 atoms, 32 k-points, further k-points of its own for the field's response): 53 s on 16 vCPUs (Intel Xeon).", "pydefect, finite-size charge corrections, 15 runs: 2 to 3 s each on 4 vCPUs (AMD EPYC), summing to 38 s.", "Its runs, timed or not, include those on the perfect crystal, and the semilocal search for the defect's structures."]}}